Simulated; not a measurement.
{"formula": "BaMgBiSb", "space_group": "I4/mmm", "property": "optical response and colour of a metal", "method": {"name": "r²SCAN+rVV10", "program": "dft", "known_error": "In our tests on 21 metals, its reflectance near 633 nm missed the measured one by 4 percentage points in the median, but by 19 to 28 in copper, TiN and AuAl₂, and in an earlier test by 38 in VN."}, "notes": ["The spectrum is that of independent particles, without local fields or spin–orbit coupling. The free electrons' damping isn't calculated, but taken as 0.1 eV. The transitions between bands are smeared by 0.1 eV, and their lifetimes, which would smooth peaks and dips, are left out.", "A reflectance is a flat surface's at normal incidence, and the colour is that of its mirror reflection in daylight. They and ε are means over polarisations. The film is free-standing and has that mean ε, and the sunlight is AM1.5G. The sphere is far smaller than the wavelength, and a value for a range is a mean over photon energy. The dip is the lowest clear local minimum from 390 to 750 nm, and its place is only rough.", "The lowest plasmon is taken as the first energy at which ε₁ rises through zero with an ε₂ under 2, or under 5 if that zero is sharp. The strongest peak of energy loss can lie far higher."], "caution": "The crystal's structure or ground state is in some doubt; see the notes after the results.", "structure": {"cell": {"a": 4.627, "c": 24.734}, "sites": [["Ba", "4e", 0, 0, 0.1135], ["Mg", "4d", 0, 0.5, 0.25], ["Bi", "4c", 0, 0.5, 0], ["Sb", "4e", 0, 0, 0.3198]], "relaxed_in": "r²SCAN+rVV10", "starting_structure": "a calculated one from the Open Quantum Materials Database"}, "values": {"unscreened_plasma_energy_of_free_electrons_eV": 3.5, "least_unscreened_plasma_energy_over_polarisations_eV": 0.21, "polarisation_of_plasmon_and_onset": "across c", "lowest_plasmon_eV": 1.76, "interband_onset_eV": null, "width_of_clear_window_above_plasmon_eV": 0.0, "reflectance_percent": {"450 nm": 33, "550 nm": 26, "633 nm": 19, "650 nm": 18}, "permittivity_at_633_nm": {"ε1": 5.8, "ε2": 2.7}, "dip_in_reflectance": {"wavelength_nm": 650, "reflectance_percent": 18}, "interband_ε2": {"0.5 eV": 6.5, "0.75 eV": 5.0, "1 eV": 2.4, "1.25 eV": 1.8, "1.5 eV": 1.6, "2 eV": 2.6, "3 eV": 11, "5 eV": 8.9}, "colour_CIELAB": {"L*": 57, "a*": -2, "b*": -12, "C*": 12}, "sunlight_absorbed_by_an_opaque_piece_percent": 54, "daylight_through_a_10_nm_film_percent": 62, "width_of_hyperbolic_range_eV": 1.33, "absorption_of_a_small_sphere_in_water_um2_per_um3": {"400 to 700 nm": 8.8, "700 to 1350 nm": 17}, "mean_interband_ε2_from_800_to_2500_nm": 3.2}, "ground_state": {"method": "r²SCAN+rVV10", "program": "dft", "energy_above_hull_meV_per_atom": 0, "magnetic_order": "none"}, "notes_on_the_results": {"notes": ["The free electrons' plasma energy is 3.50 eV (4.3 across c and 0.2 along c). The plasmon is given for light polarised across c, where the crystal conducts best. With the transitions between bands, the lowest plasmon lies at 1.76 eV, where that polarisation's ε₁ rises through zero and ε₂, with the free electrons' part, is 2.1. With such a loss a zero counts only if its width is under a fifth of its energy, and this one's width is 0.31 eV. By axis, the lowest plasmons are: 1.76 eV across c and none under 8 eV along c.", "Up to 8 eV, the mean ε₂ of the transitions between bands has a local peak of 16 at 4.1 eV. For light polarised across c, the ε₂ of the transitions between bands is already over 1 at 0.3 eV, the lowest energy that is looked at, so no onset is given. It is over 1 at the plasmon, so no clear window, in which it would stay under 1, opens there.", "At 633 nm, by axis, ε is 2.6 + 2.2i across c and 12 + 3.6i along c. Depending on the polarisation, it reflects 12% across c and 32% along c, a contrast of 20 points.", "Between 0.5 and 5 eV, a small sphere of it in water absorbs with its most prominent peak at 1.55 eV, where its cross-section for each volume is 62 μm² per μm³ and ε is −3.5 + 1.8i for the polarisation that absorbs most. The sphere's plasmon needs ε₁ near −3.5 and a small ε₂.", "From 0.3 eV, the lowest energy that is looked at, to 1.63 eV the crystal is hyperbolic: ε₁ is negative for one polarisation and positive for another, and in both larger in size than ε₂. The loss matters least at 0.99 eV, where ε is −24 + 4.5i across c and 12 + 2.2i along c. Its upper end is set by the negative ε₁, and just beyond it ε is −1.7 + 1.9i across c.", "The remaining notes are on the crystal's structure and ground state.", "The ground state's bands, in r²SCAN+rVV10, touch or overlap only slightly, and that functional can close a real gap.", "Spin–orbit coupling takes the ground state's density of states at the Fermi level from 0.16 to 0.12 per eV per atom."]}, "run_times": {"this_property": ["r²SCAN+rVV10 single point with independent-particle optics (8 atoms, 128 k-points, 64-point k-mesh for the optics, 131 bands, k·p interpolation between the k-points): 58 s on 4 vCPUs (AMD EPYC)."]}}